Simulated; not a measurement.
{"formula": "Bi12MnO20", "space_group": "C2", "property": "band gap", "method": {"name": "HSE06, without phonons or spin–orbit coupling, but for the values that name the coupling", "program": "dft", "known_error": "In our tests on 44 magnetic insulators of 3d metals, HSE06 missed the measured gap, mostly an edge of absorption, by 0.7 eV on average, and was usually too wide."}, "notes": ["The least direct gap is taken within one spin.", "That is with the moments along c, and is only an estimate, since a magnet's band edges may be other states in the two methods.", "Coordinates of k are in the reciprocal axes of the conventional cell.", "The remaining notes are on the crystal's structure and ground state.", "r²SCAN+U can choose the wrong magnetic order, or give one to a crystal that really has none."], "caution": "The crystal's structure or ground state is in some doubt; see the notes after the results.", "values": {"band_gap_eV": 2.49, "gap_type": "indirect", "valence_top_at": "zone-boundary point k = (1, 0, 0)", "conduction_bottom_at": "zone-boundary point k = (0, 0, 0.5)", "least_direct_gap_eV": 2.54, "least_direct_gap_at": "Γ", "band_gap_with_spin_orbit_eV": 2.47, "sizes_of_the_largest_moments_within_atomic_spheres_μB": {"Mn": 2.39}}, "structure": {"cell": {"a": 14.441, "b": 10.194, "c": 10.191, "beta": 134.83}, "sites": [["Bi", "4c", 0.0167, 0, 0.3354], ["Bi", "4c", 0.019, 0.648, 0.7005], ["Bi", "4c", 0.1744, 0.3089, 0.8511], ["Bi", "4c", 0.1761, 0.1439, 0.1942], ["Bi", "4c", 0.1786, 0.5048, 0.1616], ["Bi", "4c", 0.1881, 0.343, 0.5124], ["Mn", "2a", 0, 0.8256, 0], ["O", "4c", 0.0092, 0.4593, 0.258], ["O", "4c", 0.014, 0.1892, 0.7645], ["O", "4c", 0.0999, 0.9261, 0.0028], ["O", "4c", 0.1093, 0.7437, 0.2239], ["O", "4c", 0.1312, 0.071, 0.6204], ["O", "4c", 0.1351, 0.5761, 0.6473], ["O", "4c", 0.1955, 0.6336, 0.002], ["O", "4c", 0.197, 0.0244, 0.3955], ["O", "4c", 0.2463, 0.3166, 0.3765], ["O", "4c", 0.2457, 0.3399, 0.1115]], "relaxed_in": "r²SCAN+U (U = 1.7 eV on Mn)", "starting_structure": "a measured one from the Crystallography Open Database"}, "ground_state": {"method": "r²SCAN+U", "program": "dft", "energy_above_hull_meV_per_atom": 23, "band_gap_eV": 1.28, "band_gap_with_spin_orbit_eV": 1.26, "magnetic_order": "ferromagnetic", "kind_of_order_is_decided_in_this_method": false}, "notes_on_the_results": {"notes": ["Both edges belong to the majority spin.", "The gap with spin–orbit coupling is HSE06's, less the 0.02 eV that the coupling takes from the gap in r²SCAN+U on this structure.", "The remaining notes are on the crystal's structure and ground state.", "An atom of Mn has a shortest bond of 1.75 Å, against 1.91 in the starting structure. So it may have ended in a lower spin state than the real crystal's, and then the structure, moments and gap aren't the real one's.", "The crystal's relaxation began in space group I23 with 33 atoms in the primitive cell, and didn't keep that symmetry.", "The magnetic order is undecided, since the lowest states are too close to rank with confidence. The spins lie 8.8 Å or more apart and hardly couple, so they would be paramagnetic at all but the lowest temperatures.", "The gap depends on the order: in r²SCAN+U and on the same k-points, another state, with opposed spins and no net moment, has a gap that is 0.06 eV wider."]}, "run_times": {"this_property": ["HSE06 single point with band energies (33 atoms, 18 k-points, bands at 8 k-points, spin-polarised): 2.9 min on 32 vCPUs (AMD EPYC)."]}}